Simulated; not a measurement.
{"formula": "In2Se3", "space_group": "Cc", "property": "piezoelectric response", "method": {"name": "r²SCAN+rVV10, from the Berry phases and stresses of strained cells, the Born charges and the vibrations at Γ, at 0 K, with the response to a field in r²SCAN", "program": "dft", "known_error": "In our tests of r²SCAN on three crystals like wurtzite, d₃₃ was 2 to 20% from the measured one, and a soft crystal's coefficients, or those whose electrons' and atoms' parts largely cancel, can be much further off."}, "notes": ["The coefficients are the independent ones of one domain, in Voigt's notation, with x along a and y in the plane of a and b. e is for a held strain, and d for a free crystal. Both change sign in the inverted crystal."], "caution": "The crystal's structure or ground state is in some doubt; see the notes after the results.", "values": {"largest_longitudinal_e_C_per_m2": 0.31, "largest_longitudinal_d_pC_per_N": 7.1, "largest_shear_d_pC_per_N": 12.6, "size_of_hydrostatic_d_pC_per_N": 0.7, "largest_longitudinal_g_mV_m_per_N": 79.6, "largest_thickness_coupling_k2_percent": 1.9, "largest_shear_thickness_coupling_k2_percent": 2.8, "largest_clamped_film_e31f_C_per_m2": 0.25, "largest_harvesting_figure_GPa": 0.64, "e_C_per_m2": {"e11": -0.23, "e12": 0.2, "e13": 0.01, "e15": -0.16, "e24": -0.03, "e26": 0.16, "e31": -0.09, "e32": -0.12, "e33": 0.19, "e35": 0.02}, "d_pC_per_N": {"d11": -5.9, "d12": 5.7, "d13": 0.4, "d15": -6.1, "d24": 4.4, "d26": 11.9, "d31": -2.2, "d32": -2.3, "d33": 3.8, "d35": 1.4}, "elastic_constants_GPa": {"C11": 52.1, "C12": 18.9, "C13": 14.9, "C22": 47.3, "C23": 11.1, "C33": 65.6, "C44": 12.6, "C55": 13.9, "C66": 16.4, "C15": 6.4, "C25": -6.6, "C35": -1.2, "C46": -6.8}}, "structure": {"cell": {"a": 7.093, "b": 12.275, "c": 7.077, "beta": 109.23}, "sites": [["In", "4a", 0, 0.0847, 0], ["In", "4a", 0.0281, 0.2558, 0.5036], ["Se", "4a", 0.1249, 0.4243, 0.3517], ["Se", "4a", 0.138, 0.2669, 0.8956], ["Se", "4a", 0.1781, 0.0801, 0.3912]], "relaxed_in": "r²SCAN+rVV10", "starting_structure": "a calculated one from the Alexandria database"}, "ground_state": {"method": "r²SCAN+rVV10", "program": "dft", "energy_above_hull_meV_per_atom": 9, "magnetic_order": "none"}, "notes_on_the_results": {"notes": ["The longitudinal e is largest in size along (x, y, z) = (0.95, 0.00, 0.32), at −0.31 C/m². Of that, +0.47 comes from the electrons with the atoms held, and −0.78 from the atoms' shifts.", "A plate's most nearly longitudinal thickness vibration has a coupling k² of up to 1.9%, with the plate's normal along (x, y, z) = (0.96, 0.00, 0.29). Along it, the static permittivity with the cell held is 9.7, and the stiffness against stretching is 57 GPa. A shear thickness vibration's k² is up to 2.8%, with the normal along (x, y, z) = (0.87, 0.48, 0.00). Its motion is along (x, y, z) = (−0.35, 0.68, −0.64), with an e of 0.24 C/m² in size and a stiffness at zero field of 21.3 GPa. The static permittivity along that normal is 10.2.", "In a film that its substrate holds in the plane, the transverse coefficient e₃₁,f, which is the charge on its faces for a stretch in the plane, is up to 0.25 C/m² in size, with the film's normal along (x, y, z) = (−0.78, 0.00, 0.63). With that normal, e₃₁,f is +0.25 C/m² for a stretch along (x, y, z) = (0.63, 0.00, 0.78), against −0.23 for one across that. Of the +0.25, −0.53 comes from the electrons with the atoms held, and +0.78 from the atoms' shifts, to which the vibration at 181 cm⁻¹ (64% Se and 36% In, by kinetic energy) gives +0.46. The harvesting figure e₃₁,f²/ε is up to 0.64 GPa, with the normal along (x, y, z) = (0.41, 0.81, 0.41), where the film's relative permittivity is 10.6.", "In size, the largest longitudinal d is 7.1 pC/N, along (x, y, z) = (0.96, 0.00, 0.27). The largest voltage coefficient g of a plate with electrodes on its faces, which is d over the free crystal's permittivity, both along its normal, is 79.6 mV m/N, along (x, y, z) = (0.96, 0.00, 0.28). The largest shear coefficient of any cut is 12.6 pC/N in size, with the field along b, and the shear in a plane that contains the field. The hydrostatic coefficient, which is the polarisation that an equal pressure on all sides gives, is 0.7 pC/N in size.", "The remaining notes are on the crystal's structure and ground state.", "The crystal lies 9 meV per atom above another structure of this formula, one built by analogy with a form of In₂S₃, in space group I4_1/amd.", "At its size, the gap in r²SCAN+rVV10 is typically 20 to 40% too narrow, by our tests, and can be under half the real one."]}, "run_times": {"this_property": ["r²SCAN+rVV10 finite-difference Γ-point phonons with their ground state (10 atoms, 100 k-points): 3.3 min on 16 vCPUs (Intel Xeon).", "r²SCAN DFPT permittivity and Born charges with their ground state (10 atoms, 100 k-points, further k-points of its own for the field's response): 90 s on 16 vCPUs (AMD EPYC).", "r²SCAN+rVV10 single point with Berry-phase polarisation, 5 runs (10 atoms, 5×5×5 k-mesh): 31 to 46 s each on 4 vCPUs (Intel Xeon), summing to 3.2 min.", "r²SCAN+rVV10 single point with Berry-phase polarisation, 4 runs (10 atoms, 5×5×5 k-mesh): 23 to 35 s each on 16 vCPUs (Intel Xeon), summing to 1.8 min.", "Together these used 2.0 vCPU-hours."]}}